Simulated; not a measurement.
{"formula": "SrSc2S4", "space_group": "Pnma", "property": "elastic stiffness", "method": {"name": "r²SCAN, from the stresses under strains of about 1% with the atoms relaxed, at 0 K", "program": "dft", "known_error": "In our tests of r²SCAN on semiconductors and insulators without moments, the bulk modulus was typically 6% from the measured one (167 crystals), and the shear modulus 4%, mostly too high (57)."}, "notes": ["The constants are the independent ones, in Voigt's notation, with x along a and y in the plane of a and b.", "The first three moduli are a polycrystal's, as Hill's means of Reuss's and Voigt's bounds, and they give the sound speeds and the Debye temperature. The hydrostatic bulk modulus is a single crystal's, in the limit of zero pressure. The minimum conductivity is Cahill's estimate of what vibrations alone would carry in the same solid fully disordered, at high temperature, and isn't the crystal's.", "An elastically stable crystal can still have unstable vibrations.", "The remaining notes are on the crystal's structure and ground state.", "The gap in r²SCAN is typically 20 to 30% too narrow, by our tests."], "values": {"bulk_modulus_GPa": 75.2, "shear_modulus_GPa": 43.1, "young_modulus_GPa": 108, "poisson_ratio": 0.26, "elastically_stable": true, "elastic_constants_GPa": {"C11": 125, "C12": 38.3, "C13": 47.7, "C22": 144, "C23": 50.2, "C33": 138, "C44": 50.6, "C55": 36.2, "C66": 40.1}, "density_g_per_cm3": 3.34, "hydrostatic_bulk_modulus_GPa": 74.9, "bulk_modulus_bounds_GPa": [74.9, 75.4], "shear_modulus_bounds_GPa": [42.7, 43.4], "universal_anisotropy_index": 0.09, "bulk_over_shear_modulus": 1.75, "young_moduli_along_x_y_z_GPa": [105, 121, 110], "linear_compressibilities_along_x_y_z_per_TPa": [5.23, 4.19, 3.91], "longitudinal_sound_speed_km_per_s": 6.3, "transverse_sound_speed_km_per_s": 3.59, "mean_sound_speed_km_per_s": 3.99, "debye_temperature_K": 426, "minimum_lattice_thermal_conductivity_W_per_m_K": 0.96}, "structure": {"cell": {"a": 11.692, "b": 3.793, "c": 13.707}, "sites": [["Sr", "4c", 0.2392, 0.25, 0.1661], ["Sc", "4c", 0.0598, 0.25, 0.3903], ["Sc", "4c", 0.0811, 0.25, 0.9014], ["S", "4c", 0.0863, 0.25, 0.5747], ["S", "4c", 0.2964, 0.25, 0.8398], ["S", "4c", 0.3777, 0.25, 0.5269], ["S", "4c", 0.4721, 0.25, 0.2844]], "relaxed_in": "r²SCAN", "starting_structure": "a measured one from the Crystallography Open Database"}, "ground_state": {"method": "r²SCAN", "program": "dft", "energy_above_hull_meV_per_atom": 0, "magnetic_order": "none"}, "run_times": {"this_property": ["r²SCAN relaxation in a fixed cell for the elastic constants, 7 runs (28 atoms, 40 k-points): from 15 s (1 step) to 47 s (5 steps) on 16 vCPUs (AMD EPYC), summing to 4.2 min."]}}